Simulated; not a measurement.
{"property": "capture of carriers at a defect's level", "host": "monoclinic HfO₂", "formula": "HfO2", "space_group": "P2_1/c", "defect": "S on a site of O next to Ti on a site of Hf", "symbol": "S_O–Ti_Hf", "level": "(+2/+1)", "lies_on": "site 2 of O's 2 kinds (3 Hf at a mean 2.08 Å in the crystal)", "method": "Every value is calculated by DFT, and not measured, in our plane-wave PAW DFT code. Each is under its method's name: the screened hybrid HSE06; DD-r²SCAN, which is r²SCAN with a share of 1/ε∞ = 0.22 of unscreened exact exchange; the middle-range hybrid HISS; or plain r²SCAN, whose gap is too narrow. The cell has 144 sites, on r²SCAN's lattice, with one mean-value k-point and smooth cutoffs centred on 510 eV (HSE06 and HISS) and 540 eV (DD-r²SCAN and r²SCAN). Each charge's start came from a search of many sites, shapes and spins in r²SCAN and HSE06, on an earlier build. HSE06 relaxed those starts. To find two states that a downhill path joins, one charge's structure is then given the other charge and relaxed. Each method relaxed both states at those spins, and followed each along the line through the minima, with closed shells kept unpolarised. Lower electronic states were searched for at both minima's structures, and not at the other points. The points take a looser SCF tolerance than the default, which moved a test's energy by under 0.2 meV. Where the carrier leaves its orbital on the defect, the difference of the two curves is extended as a straight line. Levels have Kumagai and Oba's correction (Phys. Rev. B 89, 195205), and count from that method's own band edges. The ions beyond the cell are added, as a second vibration that a point charge displaces, to the relaxation energies, Huang–Rhys factors, light, barriers and cross-sections. Cross-sections follow Alkauskas, Yan and Van de Walle (Phys. Rev. B 90, 075202), on each method's anharmonic curves. All take HSE06's electron–phonon coupling with the bands within 26 meV of the edge, uncorrected for the cell's charge, and a point charge's Sommerfeld factor at HSE06's harmonic mean mass. That analysis is by our own code. There is no spin–orbit coupling, dispersion term, vibrational entropy or narrowing of the gap by vibrations.", "lab_check": {"result": "This kind missed most of the marks that were set before it was compared with measurements. Only its levels passed. The figures are HSE06's, mostly for Si, Ge and GaN, and no gate oxide or silicon nitride was checked.", "levels": "Passed in HSE06 and DD-r²SCAN, and missed in the other two. 55 of 57 were found, and missed by 0.13 eV on average (10% of the gap), and by up to 0.67. DD-r²SCAN's missed by 0.13, HISS's by 0.18 and r²SCAN's by 0.28. Differences within a host missed by 0.14 eV, which is 90% of their mean size, though those over 0.2 eV had the right sign in 93% of pairs. The only three in oxides (Ga₂O₃ and ZnO) were all about 0.4 eV too shallow (34 to 71% of their depth). HSE06's gaps of GaN and AlN are 8% too narrow, and the other hybrids' 5 to 16% too wide. Oxides' gaps may be further off.", "relaxation_energies": "Missed. 20 were too large by 0.17 eV on average (53% of the measured mean), as an offset and not a factor, and the other hybrids' were larger still. In GaN about 0.07 eV of that comes from how the measured ones are defined. Changes within a host were good to 28%, and those over 0.1 eV had the right sign in 96% of pairs. Ten phonon energies were 37% too low, largely as they leave out the ions beyond the cell.", "light": "Missed. All 16 energies were too low, by 0.45 eV on average (17%; DD-r²SCAN's missed by 12% and HISS's by 11%) and by up to 1.3 in ZnO, though changes over 0.2 eV within a host all had the right sign. Ten widths in GaN were within 11% on average, but their order was unreliable.", "cross_sections": "Missed badly. 30 of 44 got a value. The 16 that release under three times their relaxation energy were off by a median factor of 10, and by up to 10⁵. The other 14 were off by a median factor of about 6,000, and by up to 10¹⁰ or more, nearly all too low, as were all 7 at attractive centres.", "barriers": "Missed. The cross-sections' own had a value for only 11, which missed by 0.02 eV on average, or as much as their size. Of the 16 classical barriers on the curves, 8 were under 0.1 eV, and the rest were 0.12 to 2.3 eV. So a high barrier or a small cross-section here doesn't show that the real capture is slow."}, "known_error": "A random sample, of 69 levels of 25 defects, was repeated in HSE06 in a cell about twice as large, at one k-point. In gaps over 2 eV the levels moved by 0.3% of the gap on average, the relaxation energies by 1.5% of their mean and the barriers by 5% of theirs. In narrower gaps those were 1.3%, 7% and 27%, the last mostly in a few cases. Cross-sections typically moved under twofold, but at worst by over 10⁵ (in Ge). By the later, fuller set of those repeats, about one in nine distances between the minima, and one in seven Huang–Rhys factors, moved by 10% or more. Searching 26 crossings in all coordinates changed their barriers by about 20% of their mean, and lowered 5 by over 0.1 eV. In a small cell, VASP's HSE06 repeated 172 sums of the two relaxation energies to 0.3% of their mean in the wider gaps, and to 0.5% in the narrower. In one more it ended in another electronic state, and was 55% higher. A barrier that rests on an extended curve is rough. Searching 61 defects again, with three times the random moves, found a lower state at 7 of their 183 stable charges (4%).", "definitions": "Q is the mass-weighted distance along the straight line from the higher charge's minimum (x = 0) to the lower's (x = 1). A charge's relaxation energy is its energy at the other's structure above its own minimum. Its phonon energy is from the cell's curvature along Q about that minimum, and its Huang–Rhys factor counts the phonons in its relaxation. A barrier on the curves is the least classical energy at which the two states meet, with the carrier at its band's edge. Tunnelling or a crossing off the line can make a real activation energy far lower, and a repulsive centre's field adds to it. Marcus's is (released − λ)²/4λ, for the mean relaxation energy λ, where the two are within twofold. A capture is inverted if it releases more than the final charge's relaxation energy. Light's energies are vertical ones, between the level and that band's edge. They're given where they lie in the gap and both charges keep the carrier on the defect, and don't show that it glows. A width is at half height, for a Gaussian. It takes one vibration along the line for all those in the cell, and so is narrower than they would give wherever soft and stiff ones both take part. A cross-section is for direct capture by many phonons alone, into one final structure, and is the coefficient over √(3kT/m), with the density-of-states mass. It leaves out capture through excited or hydrogen-like states, other vibrations, Auger capture and light, so a real one can be far larger. The carrier is taken to be in its band, though many oxides trap holes by themselves. A host's atom between the sites, with an empty site beside it, has sometimes just swung aside by about 1 Å, with its bonds whole. A small v is a vacancy.", "notes_with_values_in_HSE06_unless_they_name_another_method": ["In this host HSE06 traps a hole with no defect, about 0.11 eV from its band's edge. So a defect binds one only by as much as its level is deeper than that.", "Some of these results are doubtful; see the notes after them."], "band_gap_eV": {"HSE06": 5.72, "DD-r²SCAN": 6.58, "HISS": 6.58, "r²SCAN": 4.59}, "level_above_valence_band_eV": {"HSE06": 2.57, "DD-r²SCAN": 2.91, "HISS": 3.17, "r²SCAN": 1.65}, "distance_between_the_minima_u½Å": {"HSE06": 3.75, "DD-r²SCAN": 3.92, "HISS": 4.05, "r²SCAN": 3.92}, "longest_move_of_an_atom_Å": {"HSE06": 0.38, "DD-r²SCAN": 0.37, "HISS": 0.38, "r²SCAN": 0.41}, "part_of_each_relaxation_energy_from_ions_beyond_the_cell_eV": 0.28, "states": [{"charge": 2, "net_spin_μB": 0, "structure_in_HSE06": "One Ti lies 0.36 Å from a 7-fold site of Hf, with 6 O at 1.88 to 2.29 Å and 1 S at 2.35 Å. One S lies between the sites, with 1 O at 1.66 Å, 1 Ti at 2.35 Å and 2 Hf at 2.56 to 2.66 Å. A 3-fold site of O is empty, 2.37 Å from the Ti and 1.21 Å from the S. Those two atoms are 2.35 Å apart.", "relaxation_energy_eV": {"HSE06": 2.36, "DD-r²SCAN": 2.48, "HISS": 2.74, "r²SCAN": 2.0}, "phonon_energy_meV": {"HSE06": 54, "DD-r²SCAN": 53, "HISS": 54, "r²SCAN": 52}, "Huang_Rhys_factor": {"HSE06": 42.0, "DD-r²SCAN": 45.0, "HISS": 49.0, "r²SCAN": 37.0}}, {"charge": 1, "net_spin_μB": 1, "structure_in_HSE06": "One Ti lies 0.38 Å from a 7-fold site of Hf, with 6 O at 1.86 to 2.44 Å and 1 S at 2.31 Å. One S lies 0.91 Å from a 3-fold site of O, with 7 O at 2.27 to 2.93 Å, 1 Ti at 2.31 Å and 3 Hf at 2.49 to 2.86 Å. Those two atoms are 2.31 Å apart.", "relaxation_energy_eV": {"HSE06": 1.56, "DD-r²SCAN": 1.61, "HISS": 1.38, "r²SCAN": 1.68}, "phonon_energy_meV": {"HSE06": 28, "DD-r²SCAN": 28, "HISS": 27, "r²SCAN": 26}, "Huang_Rhys_factor": {"HSE06": 48.0, "DD-r²SCAN": 51.0, "HISS": 44.0, "r²SCAN": 57.0}}], "electron_capture": {"reaction": "S_O–Ti_Hf(+2) + e⁻ → S_O–Ti_Hf(+1)", "centre": "attractive", "energy_released_eV": {"HSE06": 3.15, "DD-r²SCAN": 3.67, "HISS": 3.41, "r²SCAN": 2.94}, "barrier_rests_on_an_extended_curve_in": "DD-r²SCAN and HISS", "barrier_on_the_curves_eV": {"HISS": "0.4 to 0.9, by where the extension begins"}, "Marcus's_barrier_eV": {"HSE06": 0.18, "DD-r²SCAN": 0.32, "HISS": 0.22, "r²SCAN": 0.16}, "emitted_light_eV": {"HSE06": 1.59, "DD-r²SCAN": 2.06, "HISS": 2.02, "r²SCAN": 1.26}, "its_width_at_0_K_eV": {"HSE06": 0.42, "r²SCAN": 0.46}, "absorbed_light_that_frees_the_carrier_eV": {"HSE06": 5.51, "DD-r²SCAN": 6.15, "HISS": 6.15}, "doubts_on_the_cross_section": "With the coupling at S_O–Ti_Hf(+2) instead, HSE06 gives under 1e-24 cm². An attractive centre often captures much faster through its hydrogen-like states.", "direct_multiphonon_cross_section_at_300_K_cm²": {"HSE06": 2.4e-23, "DD-r²SCAN": 2.5e-21, "r²SCAN": 4.8e-20}, "its_range_among_the_hybrids_in_decades": 2.0, "in_HSE06": {"coupling_eV_per_u½Å": 0.0047, "coupling_taken_at": "S_O–Ti_Hf(+1)", "Sommerfeld_factor_at_300_K": 21.0, "coefficient_at_300_K_cm³_per_s": 2.2e-16, "cross_section_cm²": {"150 K": 2.2e-23, "450 K": 6.4e-23}, "its_activation_energy_near_300_K_eV": 0.04}}, "hole_capture": {"reaction": "S_O–Ti_Hf(+1) + h⁺ → S_O–Ti_Hf(+2)", "centre": "repulsive", "energy_released_eV": {"HSE06": 2.57, "DD-r²SCAN": 2.91, "HISS": 3.17, "r²SCAN": 1.65}, "barrier_on_the_curves_eV": {"HSE06": 0.01, "DD-r²SCAN": 0.03, "HISS": 0.03, "r²SCAN": 0.03}, "Marcus's_barrier_eV": {"HSE06": 0.05, "DD-r²SCAN": 0.09, "HISS": 0.15, "r²SCAN": 0.0}, "emitted_light_eV": {"HSE06": 0.21, "DD-r²SCAN": 0.43, "HISS": 0.43}, "absorbed_light_that_frees_the_carrier_eV": {"HSE06": 4.13, "DD-r²SCAN": 4.52, "HISS": 4.55, "r²SCAN": 3.32}, "direct_multiphonon_cross_section_at_300_K_cm²": {"HSE06": 2.7e-18, "DD-r²SCAN": 1.5e-18, "HISS": 1.7e-18, "r²SCAN": 1.2e-18}, "its_range_among_the_hybrids_in_decades": 0.3, "in_HSE06": {"coupling_eV_per_u½Å": 0.0069, "coupling_taken_at": "S_O–Ti_Hf(+2)", "Sommerfeld_factor_at_300_K": 0.0014, "coefficient_at_300_K_cm³_per_s": 1.8e-11, "cross_section_cm²": {"150 K": 3.8e-19, "450 K": 6.2e-18}, "its_activation_energy_near_300_K_eV": 0.06}}, "agreement_between_methods": {"the_level_lies": {"in the gap's lower half": "HSE06, DD-r²SCAN, HISS and r²SCAN"}, "the_lower_barrier_on_the_curves_is": {"the hole's": "HSE06, DD-r²SCAN and r²SCAN"}, "the_electron's_capture_is": {"inverted": "HSE06, DD-r²SCAN, HISS and r²SCAN"}, "the_hole's_capture_is": {"inverted": "HSE06, DD-r²SCAN and HISS", "not inverted": "r²SCAN"}, "range_of_λ_among_the_hybrids_as_percent_of_its_mean": 5}, "atoms_in_HSE06": {"orbital_that_takes_the_carrier": "By Löwdin's projections at x = 0.5 and one k-point, which can make like atoms differ, it has 41% on S1 (mostly p), 25% on O1 (mostly p), 7% on Ti1 (mostly d) and 6% on Hf1 (mostly d), and 1% on the half of the atoms that is furthest from the defect.", "bonds_and_near_distances_that_change_most_Å_from_+2_to_+1": ["O1–S1 1.664 → 2.269", "Hf1–S1 3.238 → 2.865", "O6–Ti1 2.221 → 2.440", "Hf4–S1 3.274 → 3.442", "Hf3–S1 2.655 → 2.813", "Hf5–S1 3.295 → 3.172"], "columns": "atom | place at x = 0, in Å from the defect's middle | move to x = 1, in Å | moments at x = 0 and 1, in μB | Bader charges likewise", "nearest_atoms": ["Ti1 | -0.79 -1.30 0.09 | 0.04 -0.02 0.10 | 0.00 0.02 | 2.32 2.33", "S1 | 0.26 0.76 0.53 | -0.04 0.02 -0.34 | 0.00 0.45 | 0.00 -0.72", "O1 | 0.21 -0.24 1.86 | -0.19 -0.25 0.21 | 0.00 0.30 | -1.25 -1.18", "O2 | 0.94 -2.00 0.30 | 0.01 -0.05 0.04 | 0.00 0.00 | -1.28 -1.28", "O3 | -1.32 -2.48 -1.28 | 0.01 0.02 0.03 | 0.00 0.00 | -1.33 -1.35", "O4 | -1.69 -2.51 1.27 | -0.03 -0.04 0.03 | 0.00 0.00 | -1.34 -1.34", "O5 | -2.23 0.05 1.10 | -0.04 -0.01 -0.03 | 0.00 0.00 | -1.38 -1.38", "O6 | -1.59 0.01 -1.52 | -0.11 0.05 -0.07 | 0.00 0.02 | -1.39 -1.38", "Hf1 | -0.26 1.23 -2.63 | 0.01 0.00 0.04 | 0.00 0.05 | 2.75 2.73", "Hf2 | 2.49 1.69 -0.31 | -0.02 0.01 -0.01 | 0.00 0.02 | 2.69 2.69", "O7 | 1.49 2.16 -2.11 | 0.03 0.05 -0.05 | 0.00 0.02 | -1.37 -1.37", "Hf3 | -1.15 1.27 2.72 | 0.07 -0.08 -0.07 | 0.00 0.00 | 2.75 2.76", "O8 | 1.21 3.24 0.31 | 0.01 0.03 0.00 | 0.00 0.00 | -1.34 -1.35", "O9 | 0.95 -0.32 -3.18 | 0.00 0.00 0.00 | 0.00 0.00 | -1.36 -1.36", "Hf4 | 1.92 -1.46 2.27 | -0.08 0.03 0.01 | 0.00 0.01 | 2.77 2.77", "Hf5 | -2.82 1.57 -0.32 | 0.01 -0.02 -0.02 | 0.00 0.00 | 2.78 2.78"]}, "curves_in_HSE06": {"columns": "x | Q in u½Å | the cell's energy in eV above its own minimum, of S_O–Ti_Hf(+2) | of S_O–Ti_Hf(+1). Brackets mark a point that the curve leaves out, as one charge's electrons are changing their state there or before it, and a dash one that wasn't obtained.", "points": ["-0.56 | -2.10 | 2.662 | (4.538)", "-0.44 | -1.66 | 1.450 | (3.220)", "-0.31 | -1.18 | 0.635 | 2.289", "-0.20 | -0.76 | 0.238 | 1.785", "0.00 | 0.00 | 0.000 | 1.276", "0.25 | 0.94 | 0.236 | 0.830", "0.50 | 1.88 | 0.766 | 0.378", "0.75 | 2.81 | 1.416 | 0.091", "1.00 | 3.75 | 2.079 | 0.000", "1.31 | 4.90 | 2.817 | 0.115", "1.72 | 6.44 | (3.605) | 0.544", "2.21 | 8.28 | – | 1.461", "2.59 | 9.72 | – | 2.720"]}, "host_crystal": {"primitive_cell_Å": ["5.1136 0.0000 -0.0068", "0.0000 5.1816 0.0000", "-0.8647 0.0000 5.2237"], "supercell_matrix": [[-1, 2, -1], [1, 2, 1], [2, -1, -1]], "nearest_image_Å": 12.4, "means_over_directions_in_r²SCAN": {"optical_permittivity": 4.55, "static_permittivity": 17.6, "mean_longitudinal_optical_phonon_meV": 83}, "masses_of_one_band_and_valley_in_HSE06": {"electron": {"density_of_states": 1.6, "harmonic_mean": 1.3}, "hole": {"density_of_states": 3.1, "harmonic_mean": 2.7}}}, "notes_on_the_results": {"notes_with_values_in_HSE06_unless_they_name_another_method": ["This S_O–Ti_Hf(+2) lies 0.07 eV above the lowest that was found at that charge, and so is metastable. The level between the two charges' lowest states is at 2.65 eV from the valence band's edge.", "In S_O–Ti_Hf(+2), S has left its site.", "At the other charge's structure S_O–Ti_Hf(+2) has a lower electronic state than the one whose values are given: by 0.11 eV in DD-r²SCAN (net spin 0 μB) and 0.10 eV in HISS (net spin 0 μB).", "S_O–Ti_Hf(+1) is never the lowest charge (a negative U), by at least 0.61 eV: +2 and 0 are equal at 2.03 eV from the valence band's edge, though their lowest states and its own aren't all on one kind of site.", "In HSE06 and r²SCAN the carrier moves to other atoms on the way to the conduction band, and the curves follow it. Its first orbital might give a lower barrier.", "In DD-r²SCAN and HISS the carrier changes its orbital on the defect between the minima. The curves keep to one orbital, so barriers beyond that change are less sure."]}, "run_times": ["HSE06 relaxation and search for lower electronic states in our DFT code, 4 runs (144 atoms): 32 to 49 s each on one H100.", "HSE06 in our DFT code: both charges' relaxations, the points of both curves, and the searches for lower electronic states (144 atoms): 323 s on one H100.", "HSE06 relaxation of the perfect supercell, and band edges in the primitive cell, in our DFT code (144 atoms): 19 s on one H200.", "HSE06 electron–phonon couplings with the band edges in our DFT code (144 atoms): 151 s on one H100.", "DD-r²SCAN in our DFT code: both charges' relaxations, the points of both curves, and the searches for lower electronic states (144 atoms): 371 s on one H100.", "DD-r²SCAN relaxation of the perfect supercell, and band edges in the primitive cell, in our DFT code (144 atoms): 17 s on one H200.", "HISS in our DFT code: both charges' relaxations, the points of both curves, and the searches for lower electronic states (144 atoms): 395 s on one H100.", "HISS relaxation of the perfect supercell, and band edges in the primitive cell, in our DFT code (144 atoms): 49 s on one H200.", "r²SCAN in our DFT code: both charges' relaxations, the points of both curves, and the searches for lower electronic states (144 atoms): 2,052 s on 32 vCPUs (AMD EPYC 9755).", "r²SCAN relaxation of the perfect supercell, and band edges in the primitive cell, in our DFT code (144 atoms): 20 s on 32 vCPUs (AMD EPYC)."]}